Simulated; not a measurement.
{"material": "amorphous Si₅₅H₄₅ at 1.650 g/cm³", "family": "covalent amorphous films", "design": {"base": "Si", "second": "H", "second_percent": 45, "third": null, "third_percent": 0, "fourth": null, "fourth_percent": 0, "packing": 80}, "nominal_atomic_percent": {"H": 45.0, "Si": 55.0}, "method": "One cell of this glass, which learned potentials quenched from the melt and DFT then relaxed. One cell's values scatter about the glass's. Springs hindered gas molecules from forming while it was hot, and where there is Si they also hinder any O from bonding to C or H. The density is an input. So fast a quench leaves far more dangling bonds than a real film has, and the composition may really crystallise or unmix. VASP then calculated the cells in r²SCAN+rVV10 at one k-point, without spin. A cell counts as relaxed if no force is over 0.15 eV/Å. A learned potential proposes how the ions follow a strain or a field, and directions in which it slides are pinned. That can leave one cell's modulus a fifth too high. The moduli are Voigt's averages, an upper bound. Neighbours are counted within 0.4 Å of the sum of their covalent radii but not across four-membered rings, and their means are over the atoms other than hydrogen. The mean bond length averages each kind of bond's median, and leaves out bonds to hydrogen. The formation energy is from the elements' crystals and molecules, whose runs had their own cutoff and k-meshes, with no correction. The electrons' responses are plain r²SCAN's. The spectrum is of independent electrons on a finer mesh, with the empty bands raised by HSE06's shift. The index is at 633 nm, from ε∞ in a finite field, with that spectrum's dispersion. A defect's absorption can pull a cell's index below √ε∞.", "check_against_measurements": {"summary": "Against measurements on deposited films, at their measured densities, this method's mean error, and its root-mean-square error in a change, were: Young's modulus 15% high and 31% (9 cases, and 4 with no value); index 31% high and 76% (10 cases, and 7 with no value); dielectric constant κ 4% low and 23% (13 cases, and 1 with no value). Over amorphous materials of all sorts, they were 1% high and 2% for 50 bond lengths, and 1% high and 13% for 53 coordination numbers. The index did no better than predicting no change. No formation energy or thermal conductivity was compared.", "properties": {"Young's modulus": {"bar": "missed, with an error in a change of 31%, against a bar of 22% and 143% for predicting no change", "least_change_taken_as_resolved": "37%"}, "dielectric constant κ": {"bar": "missed, with an error in a change of 23%, against a bar of 15% and 40% for predicting no change", "least_change_taken_as_resolved": "27%"}, "mean bond length": {"bar": "missed, with an error in a change of 2.7% among films, against a bar of 2% and 22% for predicting no change", "least_change_taken_as_resolved": "4%"}, "mean coordination number": {"bar": "missed, with an error in a change of 13% (15% among films), against a bar of 10% and 69% for predicting no change", "least_change_taken_as_resolved": "17%"}}, "failed": {"refractive index": "an error in a change of 76%, against a bar of 3.5% and 18% for predicting no change"}}, "atoms_in_the_cell": {"H": 66, "Si": 80}, "density_g_per_cm3": 1.65, "youngs_modulus_gpa": 40.914, "mean_coordination": 4.0, "mean_bond_length_angstrom": 2.339, "formation_energy_ev_per_atom": 0.148, "pressure_gpa": 0.43, "bulk_modulus_gpa": 27.807, "shear_modulus_gpa": 16.303, "hse06_gap_between_levels_at_gamma_ev": 0.247, "failures": ["It gave no response to a field. Its gap in r²SCAN is under 0.25 eV, which is too narrow for a finite field."], "structure_from_the_learned_potential": {"cubic_cell_side_angstrom": 13.254, "positions_angstrom": {"H": [[3.005, 4.886, 12.137], [3.728, 9.523, 2.385], [1.731, 1.591, 9.916], [1.839, 9.347, 1.455], [4.497, 3.396, 2.253], [0.411, 8.353, 9.921], [10.92, 4.396, 2.244], [6.65, 7.286, 12.509], [2.435, 2.027, 5.151], [3.46, 3.442, 8.275], [9.655, 2.376, 11.653], [6.049, 1.535, 5.708], [7.804, 5.643, 5.019], [4.33, 0.334, 9.926], [6.12, 5.101, 11.695], [7.612, 3.274, 10.734], [3.273, 7.414, 11.07], [5.349, 12.698, 0.979], [10.519, 2.081, 9.432], [8.676, 4.836, 11.909], [2.391, 11.347, 2.669], [5.728, 4.144, 8.244], [4.306, 0.681, 12.318], [1.956, 4.833, 9.047], [5.898, 9.496, 1.443], [8.118, 0.634, 2.57], [3.106, 1.316, 7.728], [0.494, 4.819, 7.063], [7.772, 2.744, 13.087], [7.092, 8.208, 4.204], [9.736, 2.585, 1.234], [3.064, 8.029, 4.36], [1.263, 6.636, 4.986], [1.015, 4.594, 11.168], [8.283, 12.006, 8.518], [0.054, 13.211, 12.989], [6.63, 2.607, 3.66], [4.947, 7.311, 7.2], [0.449, 1.085, 4.59], [6.043, 3.354, 0.437], [0.796, 6.534, 12.095], [11.623, 5.224, 7.64], [4.903, 12.686, 7.723], [12.658, 1.592, 10.389], [8.257, 2.975, 5.925], [3.065, 6.088, 3.022], [4.554, 10.323, 12.618], [10.707, 1.301, 3.125], [4.983, 8.334, 5.243], [11.048, 3.237, 4.185], [8.72, 4.327, 3.261], [12.293, 7.278, 4.553], [10.511, 0.053, 10.489], [0.076, 2.778, 13.135], [4.157, 6.795, 13.095], [0.033, 3.428, 2.582], [8.02, 0.314, 5.839], [7.9, 3.838, 8.13], [8.743, 9.661, 4.887], [6.838, 0.597, 8.103], [5.326, 6.953, 2.791], [11.813, 3.555, 11.44], [4.769, 5.418, 4.685], [6.631, 6.076, 6.986], [2.356, 0.821, 0.745], [2.004, 12.452, 10.117]], "Si": [[5.425, 10.955, 11.579], [0.274, 3.742, 6.056], [6.318, 6.008, 2.215], [6.007, 9.161, 4.561], [6.67, 10.726, 6.15], [10.74, 12.215, 5.27], [0.074, 1.661, 7.181], [10.342, 5.105, 6.58], [9.472, 10.472, 11.295], [3.556, 5.47, 0.128], [9.861, 1.449, 8.254], [12.403, 5.895, 8.907], [1.621, 11.987, 8.752], [0.25, 7.981, 8.478], [6.786, 9.416, 8.106], [0.473, 9.046, 1.96], [6.329, 6.459, 11.132], [5.353, 12.371, 2.44], [12.301, 3.805, 12.819], [8.156, 5.666, 3.576], [0.724, 4.391, 9.735], [11.533, 0.147, 7.201], [11.365, 13.218, 3.195], [7.412, 7.168, 7.618], [2.181, 3.458, 4.819], [2.055, 0.434, 7.143], [2.158, 5.593, 1.952], [4.392, 4.399, 7.642], [11.698, 10.04, 5.382], [8.537, 11.184, 1.323], [11.854, 6.349, 3.469], [9.251, 5.543, 13.083], [5.479, 2.254, 4.536], [0.163, 6.746, 1.803], [7.605, 7.048, 0.598], [3.111, 12.687, 5.316], [8.169, 6.859, 9.802], [10.77, 11.944, 1.343], [1.531, 3.457, 2.595], [12.216, 10.222, 0.655], [10.359, 8.525, 8.495], [7.669, 11.502, 12.365], [9.53, 7.285, 6.725], [1.63, 11.59, 3.928], [4.58, 11.614, 6.735], [8.947, 8.819, 1.301], [11.19, 11.998, 10.693], [7.61, 12.54, 2.986], [10.53, 6.718, 9.952], [5.1, 10.042, 2.576], [3.203, 10.279, 8.157], [4.339, 4.147, 5.33], [5.177, 4.239, 1.237], [8.309, 12.234, 5.235], [2.3, 8.19, 7.438], [9.86, 8.682, 4.911], [12.902, 6.065, 12.922], [8.514, 9.219, 9.613], [8.94, 3.332, 7.196], [1.828, 8.004, 5.174], [8.0, 0.159, 8.925], [12.226, 12.213, 12.756], [8.176, 2.331, 11.734], [9.737, 7.353, 3.042], [4.466, 7.486, 10.182], [10.511, 9.073, 12.87], [0.443, 9.639, 4.232], [12.49, 11.757, 8.706], [12.131, 9.703, 7.678], [10.913, 6.932, 12.189], [7.336, 0.271, 11.184], [4.975, 9.681, 9.615], [10.433, 3.864, 0.959], [4.019, 0.678, 3.554], [11.674, 4.431, 4.808], [3.936, 6.656, 8.065], [0.422, 2.124, 9.449], [0.422, 0.241, 3.356], [2.181, 1.28, 2.152], [5.012, 13.249, 11.202]]}}, "structure_relaxed_by_dft": {"cubic_cell_side_angstrom": 13.254, "positions_angstrom": {"H": [[2.996, 4.956, 12.154], [3.689, 9.528, 2.431], [1.645, 1.489, 9.964], [1.833, 9.331, 1.451], [4.49, 3.404, 2.212], [0.575, 8.638, 10.012], [10.902, 4.486, 2.261], [6.629, 7.155, 12.426], [2.471, 2.026, 5.096], [3.39, 3.464, 8.12], [9.76, 2.253, 11.797], [5.967, 1.487, 5.695], [7.797, 5.706, 5.075], [4.387, 0.357, 9.892], [6.091, 4.969, 11.495], [7.854, 3.223, 10.651], [3.308, 7.337, 10.973], [5.356, 12.719, 0.975], [10.443, 2.134, 9.395], [8.602, 4.889, 11.949], [2.369, 11.394, 2.666], [5.682, 4.158, 8.206], [4.363, 0.668, 12.295], [2.087, 4.796, 9.191], [5.847, 9.51, 1.411], [8.113, 0.629, 2.575], [3.15, 1.325, 7.726], [0.563, 4.817, 7.097], [7.761, 2.757, 13.039], [7.193, 8.283, 4.073], [9.676, 2.63, 1.336], [3.106, 8.129, 4.431], [1.32, 6.633, 4.95], [1.088, 4.48, 11.298], [8.404, 11.933, 8.54], [13.225, 0.005, 13.001], [6.635, 2.529, 3.624], [4.935, 7.333, 7.085], [0.388, 1.103, 4.631], [6.089, 3.459, 0.415], [0.75, 6.537, 12.131], [11.617, 5.265, 7.699], [4.898, 12.654, 7.707], [12.551, 1.657, 10.342], [8.077, 2.828, 5.884], [3.072, 6.11, 3.057], [4.529, 10.321, 12.583], [10.662, 1.312, 3.135], [5.087, 8.237, 5.167], [11.183, 3.194, 4.099], [8.692, 4.347, 3.305], [12.315, 7.271, 4.654], [10.414, 0.048, 10.489], [13.249, 2.745, 13.131], [4.153, 6.891, 13.112], [0.006, 3.492, 2.572], [8.006, 0.333, 5.838], [7.836, 3.78, 8.082], [8.758, 9.695, 5.002], [6.845, 0.452, 8.113], [5.28, 6.99, 2.82], [11.738, 3.622, 11.449], [4.814, 5.428, 4.591], [6.633, 6.097, 6.945], [2.271, 0.784, 0.76], [2.045, 12.421, 10.14]], "Si": [[5.424, 10.934, 11.551], [0.31, 3.765, 6.062], [6.292, 6.049, 2.263], [6.058, 9.149, 4.506], [6.68, 10.709, 6.127], [10.743, 12.229, 5.284], [0.102, 1.69, 7.188], [10.281, 5.029, 6.536], [9.481, 10.427, 11.279], [3.567, 5.552, 0.134], [9.818, 1.473, 8.209], [12.52, 5.908, 8.963], [1.639, 11.999, 8.765], [0.29, 8.042, 8.659], [6.816, 9.391, 8.083], [0.459, 9.049, 1.959], [6.358, 6.352, 11.007], [5.336, 12.38, 2.436], [12.239, 3.802, 12.841], [8.15, 5.696, 3.631], [0.809, 4.415, 9.843], [11.537, 0.188, 7.205], [11.329, 13.232, 3.196], [7.454, 7.153, 7.589], [2.196, 3.464, 4.791], [2.079, 0.449, 7.164], [2.169, 5.637, 1.97], [4.367, 4.423, 7.556], [11.711, 10.052, 5.416], [8.5, 11.159, 1.339], [11.854, 6.357, 3.553], [9.195, 5.566, 13.14], [5.466, 2.233, 4.501], [0.139, 6.747, 1.854], [7.534, 7.074, 0.627], [3.089, 12.68, 5.313], [8.25, 6.781, 9.754], [10.725, 11.93, 1.369], [1.505, 3.494, 2.572], [12.203, 10.245, 0.677], [10.41, 8.474, 8.507], [7.672, 11.458, 12.354], [9.577, 7.227, 6.712], [1.596, 11.597, 3.93], [4.58, 11.588, 6.7], [8.932, 8.806, 1.329], [11.154, 12.017, 10.685], [7.596, 12.54, 2.998], [10.638, 6.708, 9.996], [5.072, 10.049, 2.57], [3.203, 10.274, 8.131], [4.365, 4.169, 5.247], [5.18, 4.295, 1.233], [8.303, 12.245, 5.246], [2.255, 8.194, 7.458], [9.868, 8.702, 4.964], [12.879, 6.044, 12.976], [8.531, 9.146, 9.606], [8.834, 3.297, 7.082], [1.83, 8.019, 5.183], [8.045, 0.083, 8.919], [12.162, 12.242, 12.768], [8.276, 2.291, 11.735], [9.744, 7.365, 3.092], [4.51, 7.434, 10.097], [10.499, 9.069, 12.897], [0.427, 9.632, 4.231], [12.486, 11.796, 8.716], [12.156, 9.712, 7.718], [10.883, 6.919, 12.258], [7.387, 0.243, 11.185], [4.993, 9.654, 9.58], [10.382, 3.895, 1.009], [3.976, 0.679, 3.542], [11.68, 4.395, 4.823], [3.935, 6.683, 7.969], [0.401, 2.153, 9.473], [0.389, 0.264, 3.389], [2.125, 1.298, 2.153], [5.059, 13.238, 11.168]]}}, "run_times": ["melt and quenches on learned NEPs in LAMMPS, and an anneal on PET-MAD-S 1.6, 6 runs (146 to 147 atoms): 6,146 to 6,709 s each on 4 vCPUs (AMD EPYC).", "r²SCAN+rVV10 relaxation in VASP, 6 runs (146 to 147 atoms): 309 to 954 s each on 16 vCPUs (AMD EPYC, Intel Xeon).", "r²SCAN response to a field in VASP, with no result, 3 runs: 70 to 124 s each on 16 vCPUs (AMD EPYC).", "r²SCAN+rVV10 elastic constants in VASP, 6 runs (146 to 147 atoms): 751 to 1,711 s each on 16 vCPUs (AMD EPYC, Intel Xeon).", "HSE06 levels in VASP, 4 runs (146 to 147 atoms): 102 to 495 s each on 16 vCPUs (AMD EPYC, Intel Xeon).", "r²SCAN optical spectrum in VASP, 4 runs (146 to 147 atoms): 640 to 768 s each on 16 vCPUs (AMD EPYC, Intel Xeon).", "r²SCAN response to a field in VASP (147 atoms): 1,012 s on 16 vCPUs (AMD EPYC).", "r²SCAN+rVV10 force constants in VASP (147 atoms): 729 s on 16 vCPUs (AMD EPYC)."]}